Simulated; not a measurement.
{"formula": "K6Cu2O5", "space_group": "C2/m", "property": "magnetic ground state among collinear orders", "method": {"name": "r²SCAN+U (U = 3 eV on Cu)", "program": "dft", "known_error": "It can choose the wrong order, or give one to a crystal that really has none, and on three antiferromagnets of divalent Cu in our tests, r²SCAN with a U made the strongest coupling 1.3 to 1.9 times the measured one. Its competing phases and elements may have used any of our builds. Put on one zero, their energies agreed within 0.13 meV per atom in nine of ten, but about one magnetic run in fifty ended in another state."}, "notes": ["The moments are spins alone, and a site's is that within a sphere whose radius is about 0.4 of its atom's shortest bond.", "A label such as O2 counts that element's sites, in the structure's order.", "In our tests on ten oxides and oxychlorides of divalent Cu, the gap in r²SCAN with a U missed measured ones by 0.4 eV on average, and was from 1.0 too narrow to 0.4 too wide."], "caution": "Some of these results are doubtful; see the notes after them.", "values": {"magnetic_order": "antiferromagnetic", "kind_of_order_is_decided_in_this_method": true, "net_moment_μB_per_formula_unit": 0.0, "site_moments_μB": {"Cu": [0.54, -0.54], "O2": [0.15, -0.15]}, "list_of_orders": [{"order": "spins opposed in none of the Cu–Cu pairs at 3.74 Å, all at 4.87 Å and none at 6.23 Å", "energy_meV_per_magnetic_atom": -0.5}, {"order": "spins opposed in none of the Cu–Cu pairs at 3.74 Å, all at 4.87 Å and all at 6.23 Å", "energy_meV_per_magnetic_atom": -0.4}, {"order": "parallel spins", "energy_meV_per_magnetic_atom": 0}, {"order": "spins opposed in none of the Cu–Cu pairs at 3.74 Å, none at 4.87 Å and all at 6.23 Å", "energy_meV_per_magnetic_atom": 0.2}, {"order": "spins opposed in all of the Cu–Cu pairs at 3.74 Å, all at 4.87 Å and none at 6.23 Å", "energy_meV_per_magnetic_atom": 2.9}, {"order": "the ground state's order (spins opposed in all of the Cu–Cu pairs at 3.74 Å, all at 4.87 Å and all at 6.23 Å)", "energy_meV_per_magnetic_atom": 3.0}]}, "structure": {"cell": {"a": 6.741, "b": 11.302, "c": 6.585, "beta": 87.12}, "sites": [["K", "4g", 0, 0.2386, 0], ["K", "4h", 0, 0.2127, 0.5], ["K", "4i", 0.3458, 0, 0.6794], ["Cu", "4i", 0.2058, 0, 0.183], ["O", "2a", 0, 0, 0], ["O", "8j", 0.1784, 0.3668, 0.7112]], "relaxed_in": "r²SCAN+U (U = 3 eV on Cu)", "starting_structure": "a calculated one, made by putting other elements into a structure from the Materials Project or the Crystallography Open Database and relaxing it with the learned potential PET-OMat"}, "ground_state": {"method": "r²SCAN+U", "program": "dft", "energy_above_hull_meV_per_atom": 40}, "notes_on_the_results": {"notes": ["By their coarse meshes of k-points, the list's energies can be several meV off.", "Spins are opposed in all of the Cu–Cu pairs at 3.77 Å and in all at 4.54 Å. The spins form alternating (001) layers, 2.4 to 4.2 Å apart. The pairs that O bridges at over 140° are Cu–O–Cu at 3.77 Å (180°), all opposed.", "This is the lowest state found from ten collinear starts. The list's distances and energies, per Cu, are from rougher runs with fewer k-points, on the structure relaxed from parallel spins. With the two compared states relaxed and with the full k-points, this state lies 10.7 meV per Cu below parallel spins. The order that is lowest in the list ends 10.2 meV per Cu above this one. The list leaves out further states, from +3.4 up.", "This order ends lower than in the list, after a relaxation that strains the crystal by up to 1.2% and shifts atoms by up to 0.14 Å.", "The electrons with a U may settle in several states, and this is the lowest that a search found in this cell. A run that starts from free atoms' orbitals, with high parallel spins, ends instead in another insulating state. That lies 11 meV per atom above the lowest state that a search of the orbitals finds, with both on a starting guess that a learned potential had relaxed and DFT hadn't."]}}